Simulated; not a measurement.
{"formula": "CePdZn", "space_group": "Pnma", "property": "Bader charges", "method": {"name": "r²SCAN, with Bader's analysis of the density", "program": "our DFT code", "known_error": "In our tests on over 100 crystals, our DFT code's and VASP's mean charges of an element differed by 0.01 e in the median, and by about 0.3 e at most, in perchlorates, where our DFT code's match a calculation with all the electrons."}, "notes": ["A Bader charge is not an oxidation state: in a salt it's usually smaller, and in an alloy it also counts how the atoms share the space.", "Our own script averages the atoms' charges, and gives any maximum of the density on a bond between two like atoms of a non-metal or metalloid to those atoms.", "Electrons between the atoms, as in an electride, count as an atom's unless the density has a maximum there.", "The remaining notes are on the crystal's structure and ground state.", "r²SCAN leaves the 4f electron of trivalent Ce at the Fermi level, which can make an insulator a metal. A partly filled 4f shell has several states in r²SCAN, and a calculation can end in one that is up to 0.1 eV per atom above the lowest.", "r²SCAN can give a metal moments that are too large, or that the real one lacks, and can choose the wrong order."], "caution": "The crystal's structure or ground state is in some doubt; see the notes after the results.", "values": {"mean_charges_e": {"Ce": 1.38, "Pd": -1.2, "Zn": -0.17}, "mean_basin_volumes_Å3": {"Ce": 21.3, "Pd": 23.7, "Zn": 17.2}}, "structure": {"cell": {"a": 7.024, "b": 4.448, "c": 7.968}, "sites": [["Ce", "4c", 0.0317, 0.25, 0.1954], ["Pd", "4c", 0.2708, 0.25, 0.895], ["Zn", "4c", 0.1551, 0.25, 0.5705]], "relaxed_in": "r²SCAN", "starting_structure": "a calculated one from the Materials Project"}, "ground_state": {"method": "r²SCAN", "program": "our DFT code", "energy_above_hull_meV_per_atom": 0, "magnetic_order": "ferromagnetic", "kind_of_order_is_decided_in_this_method": false}, "notes_on_the_results": {"notes": ["The remaining notes are on the crystal's structure and ground state.", "Learned potentials relaxed some other structures of this formula and put them higher, and DFT didn't calculate them, so one may still be lower.", "The magnetic order is undecided, since the lowest states are too close to rank with confidence."]}, "run_times": {"this_property": ["Our DFT code, r²SCAN single point with Bader charges (12 atoms, 400 k-points, spin-polarised): 5.2 min on 16 vCPUs (AMD EPYC)."]}}